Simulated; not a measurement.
{"film": "amorphous In–Ga–Zn oxide (In:Ga:Zn = 3:2:1)", "defect": "an oxygen vacancy", "method": "Plane-wave PAW DFT in VASP 6.6.1, with the potentials In_d, Ga_d_GW, Zn, O and H, at 450 eV, in a periodic amorphous cell of about 72 metal atoms, made self-consistent at the one k-point (¼, ¼, ¼). Each run begins with a rough one in PBEsol, which in a charged cell gives a BRMIX warning, as it starts from neutral atoms. Every run is a single point at a structure that r²SCAN relaxed in our DFT code, in a cell that a learned potential had quenched. A defect's structure is a minimum from a search about one site. It needn't be the lowest there, nor its charge the stable one. The cell has one defect for about 100 O, and a uniform background cancels any charge. Its O are matched to the perfect film's by the least movement, which also names any vacant site, and a distance from the defect is from the nearest of that site and its H. The O K edge is the absorption of X-rays by one O's 1s electron, in the dipole approximation, as the mean of three polarisations. The cell is made self-consistent, without spin, with a whole 1s electron or half of one taken from that O and from the cell, in the meta-GGA r²SCAN or LAK. With that density held, the empty levels are found at four special k-points. A line's energy is its level, plus the cost in total energy of the whole hole in the same functional, plus one constant for each method, which puts crystalline ZnO's highest peak at 537.6 eV, the median of seven published spectra, which span 1.1 eV. Lines are Gaussians, 1 eV wide at half height, and there are no vibrations or excitations of a second electron. Everything is for 528 to 548 eV. The edge is where the cross-section first reaches 0.25 Mb, the mean energy is weighted by it, and a peak is a maximum that stands out by 3% of the highest. An initial-state shift is the depth of r²SCAN's 1s level with no hole, less the mean in the perfect cell. For that, the levels of the half of the atoms that lie furthest from the defect are aligned with the perfect cell's. The O is the hydroxyl's, or at a vacancy the one within 4 Å whose level the vacancy changes most, up or down. It's compared with the O at the same site of the perfect film. A film's spectrum would be the mean over all its O. In, Ga and Zn count as bonded to O within 2.65, 2.35 and 2.5 Å, and to H within 2.45, 2.2 and 2.25, and H to O within 1.3.", "film's_making": "The film is modelled by 8 cubic, periodic and stoichiometric cells of 174 atoms, with no surface and no hydrogen of their own. A learned potential cooled each from a melt, at 10 K/ps from 1,900 to 700 K, at no pressure. r²SCAN relaxed the cells to zero pressure, though a cube keeps a shear stress of about 1 GPa, and aged them: it put a vacancy (neutral, and +2) or a proton at each O, or a hydride beside each metal atom, relaxed, undid that and relaxed again, and kept any form that was over 0.04 eV lower with no O–O or metal–metal bond. A wider search can still find lower ones. A sputtered or ALD film isn't made so, and its structure may differ.", "known_errors": "At three sites in r²SCAN with a whole hole, a 3×3×3 mesh in place of the four k-points changed the cross-section by 1% on average, and moved the edge and peaks by at most 0.1 eV, though a faint peak can come or go. No larger cell was tried, and no second code has repeated a spectrum.", "lab_check": "Six measured peaks of crystalline β-Ga₂O₃, In₂O₃ and Mg(OH)₂ were compared with our nearest ones. On the scale that we had fixed beforehand, from the highest peaks of ZnO and MgO, r²SCAN's with a whole hole were 1.0 eV off on average, or 30% of the peaks' spacing, which misses our bar of 15%. That matched different peaks of MgO, so after seeing the spectra we set the scale here on ZnO alone. On it the miss is 0.5 eV (15%) with a whole hole in either functional, which is no fresh test. Half a hole does as well on the oxides, but gives no separate first peak in the hydroxide. The heights weren't checked, and we found no measured spectrum of a film like these or of a defect.", "series": "O K edges: oxygen vacancies in amorphous In–Ga–Zn oxide (In:Ga:Zn = 3:2:1)", "cell": {"name": "cell 2, site 82", "atoms_with_no_defect": "In36 Ga24 Zn12 O102", "side_Å": 13.08, "film's_density_g/cm³": 6.15}, "charge": "0", "metals_about_the_vacant_site_in_the_perfect_film": "In2Zn", "atoms_within_4_Å_of_the_defect_or_described_below,_by_their_numbers_in_this_cell,_xyz_in_Å": "the vacant site: 0.00 0.00 0.00; In 3: -0.75 -0.57 -1.31; In 1: -0.91 -1.55 1.48; O 107: 2.30 1.28 -0.42; O 142: -0.95 0.21 2.56; O 162: 1.18 -0.37 -2.49; Ga 57: 2.55 -0.32 -1.19; Zn 67: -0.07 2.87 0.31; O 139: -1.82 2.26 0.51; O 172: -0.70 -2.93 -0.12; O 166: 2.72 -1.91 -0.29; Ga 38: -2.19 1.48 2.13; O 87: -2.77 0.02 -2.19; O 72: 1.58 3.10 1.29; O 102: 3.11 -0.29 2.13; In 10: 1.28 -3.56 -0.18; O 93: 0.40 3.52 -1.46", "about_this_form": ["In r²SCAN this form's highest filled level lies 0.3 to 0.7 eV under the conduction edge. "], "O": "atom 139", "is": "the most changed O within 4 Å", "neighbours_(and_how_many_O_each_metal_has)": "Ga at 1.83 Å (4 O), Zn at 1.86 Å (4 O), In at 2.17 Å (6 O)", "from_the_defect_Å": 2.95, "in_the_perfect_film": "Ga at 1.82 Å (4 O), Zn at 1.97 Å (5 O), In at 2.13 Å (6 O)", "moved_from_there_Å": 0.2, "initial-state_shift_in_r²SCAN_eV": -0.14, "of_which_the_change_from_the_perfect_film_eV": 0.59, "absorption_in_the_perfect_film": {"cross-section_in_Mb_at_every_0.5_eV_from_528_eV": {"r²SCAN, whole hole": "0.00 0.00 0.00 0.00 0.01 0.02 0.05 0.10 0.21 0.37 0.55 0.75 0.86 0.94 0.93 0.93 0.86 0.72 0.76 0.95 1.09 1.00 0.77 0.62 0.57 0.55 0.49 0.40 0.30 0.25 0.24 0.23 0.23 0.23 0.25 0.27 0.29 0.32 0.34 0.36 0.36", "r²SCAN, half a hole": "0.00 0.00 0.00 0.01 0.02 0.05 0.08 0.14 0.22 0.31 0.45 0.60 0.73 0.82 0.90 0.99 0.93 0.79 0.80 1.06 1.37 1.32 1.08 0.95 0.84 0.76 0.68 0.56 0.43 0.35 0.32 0.29 0.27 0.29 0.31 0.32 0.33 0.36 0.37 0.39 0.38", "LAK, whole hole": "0.00 0.00 0.00 0.00 0.01 0.03 0.06 0.11 0.23 0.38 0.55 0.74 0.85 0.95 0.95 0.93 0.82 0.70 0.78 0.95 1.04 0.93 0.71 0.58 0.54 0.50 0.45 0.37 0.29 0.25 0.24 0.24 0.23 0.23 0.25 0.27 0.29 0.32 0.34 0.35 0.35"}, "peaks_in_eV_(and_Mb)": {"r²SCAN, whole hole": "534.7 (0.95), 538.1 (1.09)", "r²SCAN, half a hole": "535.6 (0.99), 538.2 (1.40)", "LAK, whole hole": "534.7 (0.96), 538.0 (1.04)"}, "edge_eV": {"r²SCAN, whole hole": 532.12, "r²SCAN, half a hole": 532.21, "LAK, whole hole": 532.06}, "mean_energy_eV": {"r²SCAN, whole hole": 538.33, "r²SCAN, half a hole": 538.71, "LAK, whole hole": 538.29}}, "absorption_with_the_defect": {"cross-section_in_Mb_at_every_0.5_eV_from_528_eV": {"r²SCAN, whole hole": "0.00 0.00 0.00 0.00 0.00 0.01 0.04 0.09 0.19 0.33 0.50 0.77 1.01 1.09 1.04 0.91 0.85 0.80 0.78 0.80 0.84 0.84 0.70 0.57 0.48 0.41 0.38 0.37 0.39 0.42 0.38 0.33 0.32 0.34 0.34 0.34 0.37 0.36 0.34 0.33 0.33", "r²SCAN, half a hole": "0.00 0.00 0.00 0.00 0.01 0.04 0.07 0.12 0.19 0.27 0.43 0.69 0.89 0.96 0.96 0.98 0.96 0.88 0.89 1.05 1.19 1.10 0.93 0.80 0.67 0.57 0.51 0.48 0.51 0.50 0.45 0.41 0.41 0.40 0.40 0.43 0.43 0.39 0.37 0.37 0.37", "LAK, whole hole": "0.00 0.00 0.00 0.00 0.00 0.01 0.04 0.11 0.22 0.35 0.51 0.75 0.98 1.07 1.02 0.87 0.82 0.78 0.74 0.77 0.82 0.82 0.68 0.55 0.47 0.39 0.36 0.36 0.38 0.41 0.37 0.33 0.32 0.33 0.33 0.34 0.36 0.34 0.32 0.32 0.32"}, "peaks_in_eV_(and_Mb)": {"r²SCAN, whole hole": "534.5 (1.09), 538.2 (0.86), 542.5 (0.42), 546.1 (0.37)", "r²SCAN, half a hole": "535.7 (0.98), 538.0 (1.20), 545.7 (0.44)", "LAK, whole hole": "534.6 (1.07), 538.2 (0.84), 542.4 (0.41), 546.0 (0.36)"}, "edge_eV": {"r²SCAN, whole hole": 532.23, "r²SCAN, half a hole": 532.41, "LAK, whole hole": 532.12}, "mean_energy_eV": {"r²SCAN, whole hole": 538.52, "r²SCAN, half a hole": 538.84, "LAK, whole hole": 538.47}}, "change_from_the_perfect_film_eV": {"edge": {"r²SCAN, whole hole": 0.11, "r²SCAN, half a hole": 0.2, "LAK, whole hole": 0.06}, "mean energy": {"r²SCAN, whole hole": 0.19, "r²SCAN, half a hole": 0.13, "LAK, whole hole": 0.18}}, "run_times": ["r²SCAN ground state, with core levels and field gradients, in VASP, 2 runs (173 to 174 atoms): 671 to 840 s each on 16 vCPUs (AMD EPYC, Intel Xeon).", "r²SCAN single point with a core hole, and its absorption at that density, in VASP, 2 runs (173 to 174 atoms): 2,412 to 3,528 s each on 16 vCPUs (AMD EPYC, Intel Xeon).", "r²SCAN single point with half a core hole, and its absorption at that density, in VASP, 2 runs (173 to 174 atoms): 1,958 to 2,442 s each on 16 vCPUs (AMD EPYC, Intel Xeon).", "LAK single point with a core hole, and its absorption at that density, in VASP, 2 runs (173 to 174 atoms): 2,136 to 2,320 s each on 16 vCPUs (AMD EPYC, Intel Xeon).", "LAK ground state, with core levels and field gradients, in VASP, 2 runs (173 to 174 atoms): 831 to 992 s each on 16 vCPUs (AMD EPYC)."]}